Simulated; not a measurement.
{"formula": "Ni9GaAl2", "space_group": "P4/mmm", "property": "magnetocrystalline anisotropy and orbital moments", "method": {"name": "r²SCAN with spin–orbit coupling, in the projected form, by second variation, summed by tetrahedra, without the spins' canting", "program": "dft", "known_error": "On 20 ferromagnetic metals in our tests, given their measured structures and orders, it had the measured easy direction for 16 and the anisotropy constant within a factor of two for 10, but another order can reverse its sign. r²SCAN has no unique form for spins that can tilt. On 60 random magnets with small cells, in the DFT code but with smearing, older PAW data and coarser k-meshes, the spin–orbit part in its multicollinear form, which we trust less, differed from the projected form's by a median of 21%, and had the other sign for 6."}, "notes": ["The anisotropy is for 0 K, and includes the dipolar energy. We haven't tested the orbital moments against measurements.", "An element's sites are numbered as they come in the structure.", "The remaining notes are on the crystal's structure and ground state.", "r²SCAN can give a metal moments that are too large, or that the real one lacks, and can choose the wrong order."], "caution": "Some of these results are doubtful; see the notes after them.", "structure": {"cell": {"a": 3.53, "c": 10.597}, "sites": [["Ni", "1a", 0, 0, 0], ["Ni", "2e", 0, 0.5, 0.5], ["Ni", "2g", 0, 0, 0.3335], ["Ni", "4i", 0, 0.5, 0.1674], ["Ga", "1c", 0.5, 0.5, 0], ["Al", "2h", 0.5, 0.5, 0.3336]], "relaxed_in": "r²SCAN", "starting_structure": "a calculated one from the Alexandria database"}, "values": {"anisotropy_constant_MJ_per_m3": -0.003, "anisotropy_energy_meV_per_magnetic_atom": -0.0003, "easy_plane_at_right_angles_to": "c", "direction_is_clear_of_the_k_point_error": false, "spin_magnetisation_T": 0.25, "orbital_moments_μB": {"spins along c": {"Ni1": 0.019, "Ni2": 0.022, "Ni3": 0.018, "Ni4": 0.022}, "spins along a": {"Ni1": 0.023, "Ni2": 0.02, "Ni3": 0.021, "Ni4": 0.02}}}, "ground_state": {"method": "r²SCAN", "program": "dft", "energy_above_hull_meV_per_atom": 0, "magnetic_order": "ferromagnetic"}, "notes_on_the_results": {"notes": ["Spin–orbit coupling is added to the collinear state by second variation. In r²SCAN the spin moments within atomic spheres are Ni1 0.36, Ni2 0.38, Ni3 0.38, Ni4 0.37, Al −0.03 μB.", "The spins come out lying in the plane at right angles to c. Along c they cost 0.0003 meV per magnetic atom more, so K = −0.0030 MJ/m³, to within about 0.0275 from the k-points and how they are summed. K is too near its error, so which direction is easier isn't settled.", "In meV per magnetic atom, the energy along a less that along c is made of −0.0002 from spin–orbit coupling in second variation with smearing, −0.0001 from removing the smearing and +0.0000 from the dipolar fields between the atoms (without a sample's shape). Half the change in each element's spin–orbit energy is Ni −0.0001, Ga −0.0001, Al +0.0000. That splits what two elements cause together equally between them, and would add up to the first part if second order were exact.", "Orbital moments are means over a site's atoms, projected on orthogonalised (Löwdin) atomic orbitals, in second variation, and positive where parallel to the atom's spin.", "The anisotropy field 2|K|/M would be 0.0309 T, but no field, magnetic hardness or energy product is given as a value, since K's sign isn't settled.", "The dipolar part is summed over the spin density of the run without spin–orbit coupling. It leaves out each atom's field on itself, taking an atom to be all the points that lie nearest to it.", "In its projected form, r²SCAN sees the spin density only along the direction that is being tested, so a tilt of the spins away from that direction has no exchange field. Symmetry lets the spins cant when they lie along some of these directions. The projected form leaves out the energy of that canting, which can exceed the whole anisotropy, and reverse its sign.", "The finest k-mesh has 2,304 points. The directions' energies are summed on it by tetrahedra, which have no smearing but converge more slowly with the k-mesh. The density, the spin and orbital moments and the elements' shares have a Gaussian smearing of 0.1 eV. The PAW data and the cutoff, of 528 eV, are the defaults of the DFT code."]}, "run_times": {"this_property": ["r²SCAN single point (12 atoms, 288 k-points, spin-polarised): 18 s on 4 vCPUs (Intel Xeon).", "NumPy and SciPy, dipolar sum over the spin density: 5 s on 4 vCPUs (Intel Xeon).", "r²SCAN single point with force-theorem magnetic anisotropy, continued from the converged state (12 atoms, 288 k-points, 2,304-point k-mesh for the non-self-consistent bands, spin-polarised): 3.1 min on 4 vCPUs (Intel Xeon).", "Together these used 14 vCPU-minutes."]}}